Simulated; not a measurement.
{"formula": "Sr2FeAs2O6", "space_group": "C2/m", "property": "electric field gradients and quadrupole couplings", "method": {"name": "r²SCAN+U (U = 2.5 eV on Fe)", "program": "dft", "known_error": "In our tests on 74 crystals, none a known magnet or with a U, 83 quadrupole couplings lay typically 10% from the measured ones, but small ones can be far off, and in four salts with nearly degenerate d orbitals Fe's Mössbauer splittings were mostly 1.6 to 3 times too large."}, "notes": ["The gradients are for atoms at rest. Vzz is the tensor's principal value of largest size. A coupling is the size of eQVzz/h, for the isotope's tabulated quadrupole moment Q (Stone, IAEA, INDC(NDS)-0833, 2021). A site's number counts its element's sites in the structure's order.", "The gradients are those of the magnetic state, whose order, uneven filling of the orbitals or slight distortion can give a site a gradient or an asymmetry that the structure's symmetry forbids. Where it makes a site's atoms differ, the largest is given. An NQR line leaves out the hyperfine field of that order, which would split it.", "The remaining notes are on the crystal's structure and ground state.", "In our tests on oxides, the gap in r²SCAN with a U missed measured ones by 0.5 eV on average, and was about as often too wide as too narrow.", "r²SCAN+U can choose the wrong magnetic order, or give one to a crystal that really has none."], "caution": "The crystal's structure or ground state is in some doubt; see the notes after the results.", "structure": {"cell": {"a": 8.45, "b": 5.856, "c": 6.767, "beta": 110.25}, "sites": [["Sr", "4i", 0.207, 0, 0.6463], ["Fe", "2a", 0, 0, 0], ["As", "4i", 0.396, 0, 0.2651], ["O", "4i", 0.2458, 0, 0.0159], ["O", "8j", 0.0302, 0.2603, 0.271]], "relaxed_in": "r²SCAN+U (U = 2.5 eV on Fe)", "starting_structure": "a calculated one from the Alexandria database"}, "values": {"sites": {"Sr": {"Vzz_1e21_V_per_m2": 5.36, "asymmetry": 0.45, "isotope": "87Sr", "quadrupole_coupling_size_MHz": 39.5, "highest_NQR_line_MHz": 6.47}, "Fe": {"Vzz_1e21_V_per_m2": 12.3, "asymmetry": 0.33}, "As": {"Vzz_1e21_V_per_m2": -22.7, "asymmetry": 0.13, "Vzz_axis": "at 61° to its shortest bond (to O)", "isotope": "75As", "quadrupole_coupling_size_MHz": 171, "highest_NQR_line_MHz": 85.7}, "O1": {"Vzz_1e21_V_per_m2": 9.64, "asymmetry": 0.38, "isotope": "17O", "quadrupole_coupling_size_MHz": 5.97, "highest_NQR_line_MHz": 1.74}, "O2": {"Vzz_1e21_V_per_m2": 10.1, "asymmetry": 0.04, "isotope": "17O", "quadrupole_coupling_size_MHz": 6.23, "highest_NQR_line_MHz": 1.87}}}, "ground_state": {"method": "r²SCAN+U", "program": "dft", "energy_above_hull_meV_per_atom": 157, "magnetic_order": "ferromagnetic", "kind_of_order_is_decided_in_this_method": false}, "notes_on_the_results": {"notes": ["By Löwdin's projections, As's p orbital along the axis of Vzz holds 1.01 electrons, and the two across it 0.65 each on average. These counts move charge from anions to cations, so they compare only between sites with like neighbours, and to about 0.03 electron. In our tests such counts followed large changes of a gradient, but not always those of about 10%.", "The remaining notes are on the crystal's structure and ground state.", "The magnetic order is undecided, since the lowest states are too close to rank with confidence.", "The gap depends on the order: in r²SCAN+U and on the same k-points, another state, with opposed spins and no net moment, has a gap that is 0.14 eV wider.", "The electrons with a U may settle in several states, and this is the lowest that a search found in this cell."]}, "run_times": {"this_property": ["r²SCAN+U single point with electric field gradients (11 atoms, 324 k-points, spin-polarised): 26 s on 16 vCPUs (AMD EPYC).", "r²SCAN+U single point (11 atoms, 324 k-points, spin-polarised): 38 s on 16 vCPUs (AMD EPYC).", "Together these used 17 vCPU-minutes."]}}